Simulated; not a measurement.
{"material": "amorphous ZrO₂", "defect": "Ba in place of Zr", "method": "These results are calculated by density functional theory, in the hybrid HSE06 unless a key names another functional. The film is modelled by 6 periodic cells, with no surface, which were chosen from 12 for a low energy and a wide gap. First the learned potential PET-MAD-S 1.6 quenched them from the melt at about 70 K/ps, with springs to keep hot anions from pairing. r²SCAN then aged each by keeping whichever of over 100 local disturbances lowered it, and r²SCAN+rVV10 relaxed it to zero stress. Plain r²SCAN then relaxed its atoms once more. Each site is a random Zr atom of a cell. The film only relaxes about the defect, and isn't melted or annealed with it, so an impurity that was there during growth may be bonded otherwise. Our plane-wave PAW DFT code relaxed each charge at fixed volume and spin, first in r²SCAN (500 eV) from distorted starts and from the neighbouring charges' structures, and then in HSE06 (450 eV) from the best of those, at Γ. Spin–orbit coupling and zero-point motion are left out. Charged cells have Kumagai and Oba's correction, and vertical levels that of Gake et al., both in our own code, with the film's dielectric constants from perturbation theory in r²SCAN, at Γ in one to three of its cells.", "known_error": "In our tests, mostly on vacancies, H and main-group guests in oxides and nitrides, a site's thermodynamic level in HSE06 moved by 0.05 eV in VASP at the same structures (root mean square), by 0.2 in a cell four times as large, and by 0.2 with 60% more starts, which moved a mean of six sites by 0.1. Most hardly moved, and a few by 1 eV or more. Those starts moved HSE06's vertical levels by 0.4 eV, and formation energies in both HSE06 and r²SCAN by 0.2, apart from two sites in Si₃N₄. Where we compared them, HSE06's gaps of such cells lay from about 1.5 eV under measured ones (SiO₂ and AlN) to about 1 over (Nb₂O₅), so whether a level near an edge is in a real film's gap isn't settled.", "check_against_measurements": "In HSE06, eleven vertical levels in amorphous oxides were 0.9 eV from measured absorption, photoemission and detrapping energies (root mean square), which misses our bar of 0.6, though an absorption also has the attraction that these leave out. The error in a change was 1.2 eV, against 2.1 for predicting none. HSE06's thermodynamic levels in two silicate glasses failed against redox potentials in melts: under 80% of pairs were in order, and changes were worse than predicting none. A melt compensates each charge and these cells don't, and the errors follow the defect's charge, by about 1 eV for each unit.", "definitions": "A level is the Fermi level at which two relaxed charges are equal in energy, whatever barrier lies between them. A vertical level keeps the atoms of its first charge, and has no attraction between electron and hole. Each method's edges are its own highest filled and lowest empty levels of the same cell with nothing added. They can be tail states, and they and the film's own traps can lie on the miscoordinated atoms that a fast quench leaves. U is the level at which a charge gains an electron less that at which it loses one. It is given only at sites where every carrier is on or beside the defect, and the spin on the Ba changes in both steps with no bond between anions made or broken, so its mean needn't be the difference of the mean levels. A carrier counts as spread if under about half of it lies in a sphere of 15 atoms' volume. So small a cell can't hold a shallow, hydrogen-like state. A state with no unpaired electron is spin-restricted. Each method has its own state of each charge, which is the lowest that it found, except that one with a spread carrier has to be 0.7 eV lower to count, and one with a carrier trapped elsewhere 0.5 eV. Charges that weren't tried can be lower, as the film itself can trap further carriers. A bond is any contact within 0.45 Å of the covalent radii's sum that no third atom bridges at over 80°. Formation energies have the Fermi level at the method's own valence edge, and exchange atoms with bcc Ba and ω-Zr. They leave out what the glass itself gained, where undoing the defect shows a gain. If the Ba held all the change, its formal valence would be the charge plus 4. An atom's spin or share is that in its Voronoi cell.", "charges_tried": ["0", "−1", "−2"], "site": "4 of 6", "place_angstrom": [1.96, 9.71, 10.28], "bonds_of_the_Zr_that_was_there_in_r2scan": "O at 2.01, O at 2.05, O at 2.05, O at 2.13, O at 2.22, O at 2.23 Å", "the_host_cells_atoms_by_number_of_bonds_in_r2scan": {"O": {"2": 1, "3": 39, "4": 31, "5": 1}, "Zr": {"5": 1, "6": 10, "7": 18, "8": 6, "9": 1}}, "structure_before_relaxing_made_from_the_r2scan_host": {"lattice_angstrom": [[11.041, -0.107, 0.122], [-0.105, 10.782, 0.028], [0.122, 0.026, 10.953]], "positions_angstrom": {"O1": [5.51, 8.08, 8.32], "O2": [8.86, 9.59, 6.84], "O3": [7.61, 2.28, 3.08], "O4": [1.16, 2.98, 8.62], "O5": [11.15, 0.5, 3.02], "O6": [10.38, 8.75, 3.16], "O7": [1.52, 3.02, 2.98], "O8": [6.47, 6.99, 5.69], "O9": [3.62, 4.67, 4.07], "O10": [1.68, 5.75, 6.64], "O11": [10.13, 2.62, 3.97], "O12": [0.01, 10.02, 5.31], "O13": [8.97, 2.96, 6.81], "O14": [3.44, 6.19, 1.74], "O15": [5.95, 10.81, 1.0], "O16": [10.96, 1.45, 0.61], "O17": [1.36, 7.7, 2.43], "O18": [6.65, 10.37, 7.87], "O19": [3.98, 9.47, 10.57], "O20": [6.3, 4.5, 7.44], "O21": [0.98, 7.93, 10.6], "O22": [0.72, 5.46, 1.34], "O23": [4.55, 5.43, 10.55], "O24": [4.47, 9.23, 6.11], "O25": [5.47, 8.26, 1.84], "O26": [9.02, 11.32, 9.09], "O27": [6.74, 1.75, 6.03], "O28": [7.2, 5.17, 1.77], "O29": [3.93, 6.95, 5.13], "O30": [5.68, 6.32, 3.46], "O31": [2.52, 0.99, 10.52], "O32": [7.64, -1.32, 10.39], "O33": [5.76, 2.84, 0.75], "O34": [9.82, 8.29, 8.94], "O35": [1.56, 7.88, 5.03], "O36": [2.75, 9.08, 8.3], "O37": [1.91, 10.08, 1.52], "O38": [4.08, 3.5, 6.29], "O39": [7.22, 4.72, 9.86], "O40": [0.88, 5.55, 4.19], "O41": [8.94, 8.22, 0.98], "O42": [7.56, 8.13, 3.37], "O43": [6.88, 9.59, 5.28], "O44": [6.84, 4.45, 4.73], "O45": [9.06, 0.79, 5.12], "O46": [0.67, 7.89, 7.31], "O47": [8.34, 10.53, 2.71], "O48": [5.5, -0.41, 3.36], "O49": [9.83, 6.15, 10.54], "O50": [5.21, 0.97, 9.47], "O51": [3.99, 3.34, 8.91], "O52": [4.86, 1.91, 4.15], "O53": [9.47, 3.35, 9.7], "O54": [9.57, 6.08, 2.7], "O55": [1.84, 5.56, 9.3], "O56": [7.26, 2.23, 8.6], "O57": [9.19, 7.46, 5.36], "O58": [6.47, 7.07, 10.67], "O59": [8.13, 1.59, 0.54], "O60": [2.18, 0.72, 4.27], "O61": [10.13, 5.5, 7.65], "O62": [3.83, 1.21, 1.72], "O63": [4.37, 0.84, 7.04], "O64": [9.39, 4.86, 4.84], "O65": [3.43, 8.74, 3.34], "O66": [2.5, 3.34, 0.59], "O67": [1.54, 2.87, 5.88], "O68": [10.7, 0.94, 7.19], "O69": [9.55, 3.51, 1.63], "O70": [7.68, 6.7, 8.24], "O71": [0.52, 10.59, 9.18], "O72": [4.08, 5.98, 7.49], "Zr73": [10.72, 9.62, 7.65], "Zr74": [2.8, 7.58, 6.77], "Zr75": [7.3, 9.25, 1.59], "Zr76": [3.0, 2.78, 4.47], "Zr77": [8.45, 4.33, 8.25], "Zr78": [0.15, 6.69, 9.0], "Zr79": [5.44, 2.51, 7.7], "Zr80": [7.26, 0.61, 10.04], "Zr81": [8.38, 7.53, 10.12], "Zr82": [1.66, 1.44, 1.62], "Zr83": [7.89, 3.7, 0.48], "Zr84": [10.78, 4.38, 3.03], "Zr85": [10.85, 1.71, 9.5], "Zr86": [5.32, 11.05, 5.41], "Zr87": [4.04, 9.83, 1.67], "Zr88": [5.87, 1.57, 2.38], "Zr89": [5.1, 5.24, 5.52], "Zr90": [5.41, 8.26, 4.19], "Zr91": [10.85, 6.29, 5.84], "Zr92": [1.23, 9.45, 3.61], "Zr93": [7.88, 6.15, 3.91], "Zr94": [2.4, 4.1, 7.58], "Zr95": [9.0, 9.47, 4.52], "Zr96": [2.4, 5.25, 0.23], "Zr97": [5.48, 6.19, 1.32], "Zr98": [2.59, 6.54, 3.58], "Zr99": [8.26, 3.01, 4.91], "Zr100": [0.26, 1.38, 5.06], "Zr101": [9.49, 1.45, 2.2], "Zr102": [7.15, 8.35, 7.05], "Zr103": [4.1, 2.28, 10.67], "Zr104": [10.69, 7.28, 1.55], "Zr105": [8.44, 0.9, 7.16], "Zr106": [4.62, 9.93, 8.41], "Zr107": [5.67, 6.0, 8.92], "Ba108": [1.96, 9.71, 10.28]}}, "gap_in_hse06_ev": 4.98, "gap_in_r2scan_ev": 3.82, "levels": [{"charges": "0/−1", "above_valence_edge_in_hse06_ev": 2.02, "below_conduction_edge_in_hse06_ev": 2.96, "above_valence_edge_in_r2scan_ev": 0.95, "notes_on_hse06": ["Here the spin changes on the atoms beside the Ba, and hardly on the Ba itself."]}, {"charges": "−1/−2", "above_valence_edge_in_hse06_ev": 1.28, "below_conduction_edge_in_hse06_ev": 3.7, "above_valence_edge_in_r2scan_ev": 0.64, "notes_on_hse06": ["Here the spin changes on the atoms beside the Ba, and hardly on the Ba itself."]}, {"charges": "0/−2", "above_valence_edge_in_hse06_ev": 1.65, "below_conduction_edge_in_hse06_ev": 3.33, "above_valence_edge_in_r2scan_ev": 0.79}], "vertical_levels": [{"from_charge": "−1", "to_charge": "−2", "above_valence_edge_in_hse06_ev": 2.96, "below_conduction_edge_in_hse06_ev": 2.02}], "states_in_hse06": [{"charge": "0", "unpaired_electrons": 0, "carriers": "on or beside the defect", "lowest_of_the_charges_tried_at_fermi_levels": "below 1.65 eV", "formation_energy_in_r2scan_ev": 6.09, "bonds_of_the_added_Ba": "O at 2.54, O at 2.55, O at 2.58, O at 2.63, O at 2.64, O at 2.68, O at 2.81 Å", "new_bonds_between_anions": ["O68–O71 at 1.44 Å"], "other_minima": [{"uncorrected_energy_over_this_in_hse06_ev": 0.97, "unpaired_electrons": 2, "carriers": "some trapped elsewhere in the film"}], "unpaired_electrons_tried_in_either_method": [0, 2], "starts": {"HSE06": 4, "r²SCAN": 25}, "largest_force_ev_per_angstrom": 0.028, "relaxed_positions_of_atoms_that_moved_over_0.15_angstrom": {"O2": [8.69, 9.49, 7.24], "O3": [7.59, 2.15, 3.22], "O4": [0.95, 2.97, 8.52], "O8": [6.6, 6.95, 5.57], "O10": [1.79, 5.58, 6.52], "O12": [0.07, 10.04, 5.16], "O18": [6.55, 10.48, 7.92], "O21": [1.12, 7.27, 10.72], "O22": [0.65, 5.32, 1.39], "O23": [4.5, 5.66, 10.48], "O24": [4.85, 9.13, 6.05], "O26": [8.99, 11.53, 9.18], "O31": [2.42, 1.28, 10.62], "O34": [10.24, 8.33, 9.11], "O36": [2.83, 9.08, 7.99], "O37": [1.96, 10.19, 1.71], "O43": [7.07, 9.65, 5.22], "O45": [9.17, 0.7, 5.26], "O46": [0.75, 7.59, 7.35], "O49": [9.64, 6.14, 10.45], "O53": [9.4, 3.48, 9.78], "O55": [1.84, 5.35, 9.19], "O57": [9.73, 7.8, 5.68], "O58": [6.66, 7.1, 10.71], "O66": [2.6, 3.6, 0.69], "O68": [10.71, 0.64, 7.19], "O71": [0.36, 11.05, 8.19], "Zr73": [10.62, 9.19, 7.22], "Zr78": [0.13, 6.48, 9.06], "Zr81": [8.46, 7.72, 9.95], "Zr85": [10.68, 1.93, 9.67], "Zr93": [7.73, 6.0, 3.7], "Zr95": [9.09, 9.49, 4.38], "Zr96": [2.31, 5.51, 0.21], "Zr100": [0.33, 1.37, 4.91], "Zr102": [6.89, 8.44, 6.96], "Zr103": [4.01, 2.44, 10.72], "Zr106": [4.53, 9.95, 8.56], "Ba108": [1.4, 9.73, 10.15]}}, {"charge": "−1", "unpaired_electrons": 1, "carriers": "on or beside the defect", "formation_energy_in_r2scan_ev": 7.04, "correction_included_in_hse06_ev": -0.03, "bonds_of_the_added_Ba": "O at 2.33, O at 2.47, O at 2.55, O at 2.56, O at 2.77, O at 2.80, O at 3.09, O at 3.14 Å", "atoms_with_most_spin": [{"atom": "O31", "spin": 0.88, "from_the_added_atom_angstrom": 2.8, "bonds": "Zr at 2.22, Zr at 2.25, Ba at 2.77 Å"}], "other_minima": [{"uncorrected_energy_over_this_in_hse06_ev": 2.51, "unpaired_electrons": 1, "carriers": "some trapped elsewhere in the film"}], "unpaired_electrons_tried_in_either_method": [1], "starts": {"HSE06": 4, "r²SCAN": 11}, "largest_force_ev_per_angstrom": 0.035, "relaxed_positions_of_atoms_that_moved_over_0.15_angstrom": {"O1": [5.41, 8.1, 8.44], "O2": [8.76, 9.49, 6.97], "O15": [6.06, 10.88, 1.09], "O17": [1.45, 7.89, 2.34], "O18": [6.54, 10.41, 7.99], "O19": [4.08, 9.63, 10.62], "O21": [0.9, 7.11, 10.77], "O22": [0.82, 5.42, 1.65], "O23": [4.53, 5.24, 10.61], "O24": [4.69, 9.15, 6.07], "O31": [2.71, 1.25, 10.51], "O33": [5.89, 3.06, 0.92], "O34": [10.09, 8.3, 9.2], "O36": [2.82, 9.0, 8.14], "O37": [2.14, 10.39, 1.87], "O39": [7.11, 4.59, 9.82], "O41": [8.98, 8.06, 0.95], "O49": [9.49, 5.9, 10.17], "O50": [5.24, 1.24, 9.61], "O55": [1.83, 5.41, 9.21], "O60": [2.16, 0.73, 4.52], "O62": [3.93, 1.44, 1.59], "O66": [2.43, 3.49, 0.57], "O68": [10.55, 0.96, 7.14], "O70": [7.59, 6.83, 8.21], "O71": [0.57, 10.78, 8.89], "Zr78": [0.08, 6.52, 8.95], "Zr82": [1.73, 1.6, 1.6], "Zr83": [8.01, 3.81, 0.46], "Zr84": [10.78, 4.33, 3.19], "Zr96": [2.24, 5.47, 0.24], "Zr102": [6.86, 8.45, 7.04], "Zr103": [4.28, 2.8, 10.76], "Zr104": [10.69, 7.21, 1.76], "Zr106": [4.5, 9.95, 8.63], "Ba108": [1.52, 9.49, 10.57]}}, {"charge": "−2", "unpaired_electrons": 0, "lowest_of_the_charges_tried_at_fermi_levels": "above 1.65 eV", "formation_energy_in_r2scan_ev": 7.68, "correction_included_in_hse06_ev": 0.09, "bonds_of_the_added_Ba": "O at 2.34, O at 2.48, O at 2.54, O at 2.55, O at 2.68, O at 2.77, O at 3.01, O at 3.22 Å", "unpaired_electrons_tried_in_either_method": [0], "starts": {"HSE06": 2, "r²SCAN": 8}, "largest_force_ev_per_angstrom": 0.014, "relaxed_positions_of_atoms_that_moved_over_0.15_angstrom": {"O2": [8.79, 9.5, 6.97], "O17": [1.44, 7.83, 2.34], "O19": [4.1, 9.56, 10.61], "O21": [0.92, 7.1, 10.75], "O22": [0.78, 5.39, 1.59], "O23": [4.5, 5.6, 10.5], "O24": [4.72, 9.15, 6.07], "O31": [2.53, 1.24, 10.61], "O34": [10.17, 8.34, 9.19], "O36": [2.82, 9.0, 8.11], "O37": [2.08, 10.33, 1.86], "O41": [9.02, 8.08, 0.92], "O49": [9.53, 5.92, 10.09], "O55": [1.87, 5.43, 9.18], "O60": [2.16, 0.7, 4.49], "O61": [10.1, 5.43, 7.52], "O62": [3.9, 1.36, 1.72], "O66": [2.52, 3.56, 0.63], "O68": [10.56, 0.96, 7.1], "O70": [7.65, 6.86, 8.18], "O71": [0.59, 10.82, 8.85], "Zr78": [0.13, 6.53, 8.91], "Zr81": [8.44, 7.61, 9.98], "Zr96": [2.29, 5.48, 0.22], "Zr102": [6.91, 8.46, 7.01], "Zr103": [4.07, 2.44, 10.71], "Zr104": [10.7, 7.19, 1.73], "Zr106": [4.52, 9.93, 8.59], "Ba108": [1.55, 9.49, 10.52]}}]}